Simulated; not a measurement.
{"formula": "ScP2O7", "space_group": "P2_1", "property": "band gap", "method": {"name": "HSE06, without phonons or spin–orbit coupling", "program": "dft", "known_error": "We have no test on such magnets, and in our tests on 44 magnetic insulators of 3d metals HSE06 missed the measured gap by 0.7 eV on average."}, "notes": ["The least direct gap is taken within one spin.", "Coordinates of k are in the reciprocal axes of the conventional cell.", "The remaining notes are on the crystal's structure and ground state.", "r²SCAN can choose the wrong magnetic order, or give one to a crystal that really has none."], "caution": "The crystal's structure or ground state is in some doubt; see the notes after the results.", "values": {"band_gap_eV": 0.36, "gap_type": "indirect", "valence_top_at": "Γ", "conduction_bottom_at": "zone-boundary point k = (0.5, 0, 0)", "least_direct_gap_eV": 0.54, "least_direct_gap_at": "Γ", "sizes_of_the_largest_moments_within_atomic_spheres_μB": {"O": 0.21}}, "structure": {"cell": {"a": 5.149, "b": 8.456, "c": 7.112, "beta": 105.42}, "sites": [["Sc", "2a", 0.2062, 0, 0.2306], ["P", "2a", 0.2616, 0.2607, 0.6166], ["P", "2a", 0.3839, 0.6837, 0.0069], ["O", "2a", 0.0312, 0.3274, 0.6885], ["O", "2a", 0.1538, 0.5654, 0.9674], ["O", "2a", 0.1629, 0.1608, 0.4375], ["O", "2a", 0.2809, 0.8502, 0.0133], ["O", "2a", 0.4289, 0.1419, 0.7806], ["O", "2a", 0.4498, 0.1623, 0.1374], ["O", "2a", 0.4488, 0.3937, 0.5932]], "relaxed_in": "r²SCAN", "starting_structure": "a calculated one from the Alexandria database"}, "ground_state": {"method": "r²SCAN", "program": "dft", "energy_above_hull_meV_per_atom": 125, "band_gap_eV": 0.12, "magnetic_order": "ferromagnetic", "kind_of_order_is_decided_in_this_method": false}, "notes_on_the_results": {"notes": ["Both edges belong to the minority spin.", "The remaining notes are on the crystal's structure and ground state.", "The magnetic order is undecided, since the lowest states are too close to rank with confidence."]}, "run_times": {"this_property": ["HSE06 single point with band energies, 2 runs (20 atoms, 24 k-points, spin-polarised): 44 s (bands at 5 k-points) and 48 s (bands at 4 k-points) on 16 vCPUs (AMD EPYC)."]}}